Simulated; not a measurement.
{"formula": "V2O3", "space_group": "C2/c", "property": "orbital make-up of the electronic states", "method": {"name": "r²SCAN+U (U = 1 eV on V), with Löwdin's projections of the states", "program": "our DFT code", "known_error": "In our tests on eleven compounds of Cr to Ni, VASP's U, which acts on other orbitals than our DFT code's, gave the d states 1 to 9 points more of the valence edge, in one made the lowest empty state another band's, and moved the d states' centre up by up to 0.4 eV and the anion's p down by up to 0.6 in the five where those were compared, while another choice of orbitals often changes a share by 10 to 60% of itself."}, "notes": ["Our DFT code projects the states on free atoms' orbitals, made orthogonal by Löwdin's method, and our own script averages over energy, so counts and shares are approximate.", "A shell's centre is the mean energy of the middle 80% of its filled states, over all its element's atoms, and its marks are the means around their 10% and 90% points. Its count includes its share of the bonds, so a formally empty shell has one too.", "What a shell has below the lowest energy that is counted, as in the 2s bands of N, O and F, is left out, so its count can be short.", "Energies are from the valence-band top, and states are counted down to −12 eV. A shell may have gaps between its marks, so its centre is a mean and needn't be a level. Weight in a distant band can pull a mark far out, and the centre too.", "The U lowers the filled states of the shell that it acts on and raises the empty ones, so these figures depend on its size.", "The shares of the highest filled and the lowest empty state are means over any states that are degenerate with them. Those within 0.3 eV can differ, since a flatter band nearby can outweigh that state.", "The rest of the states lies in shells that aren't named, such as most elements' outer s, or in no orbital, as between the atoms. Most metals' empty p shells aren't projected on, so their neighbours' counts and shares take in part of that weight.", "The remaining notes are on the crystal's structure and ground state.", "In our tests on oxides, the gap in r²SCAN with a U missed measured ones by 0.5 eV on average, and was about as often too wide as too narrow.", "r²SCAN+U can choose the wrong magnetic order, or give one to a crystal that really has none."], "caution": "The crystal's structure or ground state is in some doubt; see the notes after the results.", "structure": {"cell": {"a": 8.631, "b": 5.074, "c": 5.545, "beta": 123.34}, "sites": [["V", "8f", 0.0955, 0.2469, 0.0482], ["O", "4e", 0, 0.0696, 0.25], ["O", "8f", 0.1527, 0.4, 0.7579]], "relaxed_in": "r²SCAN+U (U = 1 eV on V)", "starting_structure": "a measured one from the Crystallography Open Database"}, "values": {"filled_shells": {"V 3d": {"electrons_per_atom": 3.1, "centre_eV": -2.47, "lower_mark_eV": -6.1, "upper_mark_eV": -0.2}, "O 2p": {"electrons_per_atom": 5.0, "centre_eV": -4.62, "lower_mark_eV": -6.4, "upper_mark_eV": -2.7}}, "shares_within_0.3_eV_of_the_valence_band_top_percent": {"V 3d": 78, "O 2p": 20, "the rest": 2}, "shares_within_0.3_eV_of_the_conduction_band_bottom_percent": {"V 3d": 85, "O 2p": 13, "the rest": 2}, "shares_of_the_highest_filled_state_percent": {"V 3d": 72, "O 2p": 26, "the rest": 2}, "shares_of_the_lowest_empty_state_percent": {"V 3d": 85, "O 2p": 13, "the rest": 2}}, "ground_state": {"method": "r²SCAN+U", "program": "our DFT code", "energy_above_hull_meV_per_atom": 0, "magnetic_order": "antiferromagnetic", "kind_of_order_is_decided_in_this_method": false}, "notes_on_the_results": {"notes": ["The remaining notes are on the crystal's structure and ground state.", "The magnetic order is undecided, since the states that were compared may fill their orbitals differently.", "Against the structure on which the magnetic orders were first compared, the lowest one's relaxation strains the crystal by up to 2.5% and shifts atoms by up to 0.07 Å.", "The electrons with a U may settle in several states, and this is the lowest that a search found in this cell."]}, "run_times": {"this_property": ["Our DFT code, r²SCAN+U single point with density of states (20 atoms, 144 k-points, 880-point k-mesh for the density of states, spin-polarised): 3.0 min on 16 vCPUs (Intel Xeon)."]}}